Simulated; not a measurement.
{"material": "amorphous SiO₂/largely crystalline HfO₂ with an oxide layer of 75% Ta and 25% Ga", "family": "dipole layers between amorphous silica and largely crystalline hafnia", "design": {"dopant": "Ga", "codopant": "Ta", "share": 75}, "added_cations_1e14_per_cm2": {"Ga": 1.81, "Ta": 5.44}, "method": "Learned potentials made this structure. NEP89 quenched the two films, and PET-MAD relaxed them, and then, with every mass set to 25 u, melted the middle of the stack at 5000 K, held it at 3200 K for 4.5 ps, cooled it to 1400 K in 9 ps and then to 100 K, and relaxed it. r²SCAN at 500 eV (PAW, Γ point, dipole correction) then relaxed it for up to 12 steps, towards 0.12 eV/Å. Atoms tagged 0 stayed where the potentials put them, and those tagged 2 moved as one body. The undoped stacks' and crystalline oxides' values were calculated beforehand in the DFT code, with the same PAW files. A threshold shift is the vacuum step of a blank, which is the same stack with a layer of HfO₂, less this stack's.", "check_against_measurements": "This method missed its check: for six elements, differences between mean shifts were 0.32 V off, where 0.25 was allowed and predicting no change gives 0.44. That supports a large change's direction, and not its size. The other quantities are unchecked. No measured shift was compared for Ga.", "limits": "There is no silicon channel, gate metal or fixed charge, and the layer was put at the interface by hand. The potentials have no explicit long-range electrostatics. PET-MAD's energies favour large dipoles more than r²SCAN's do, so it probably exaggerates differences between layers. The slab's free faces can set its gap. The melt's height is fixed by an assumed volume for each oxide, which the added thickness mostly repeats.", "note": "This is one small glass. Its step scatters from glass to glass by 0.6 to 1.2 V, depending on the layer, so only the mean of many is a prediction. A state's shares are as the DFT code divides it among the atoms, and another division would give other shares.", "zero_of_the_shifts": "The blank only adds HfO₂ to HfO₂, which should shift nothing, yet its vacuum step lies 0.26 ± 0.05 V from that of the stack with no layer, for an unknown cause. So the zero of these shifts is unsure by about that much, and those from the blank were mostly more negative than the measured ones. This layer's mean shift is negative from the blank and positive from the stack with no layer, so the calculation doesn't show which way it moves a threshold.", "threshold_shift_of_all_cells_V": {"mean": -0.124, "standard_error": 0.075, "cells": 127, "mean_from_the_stack_with_no_layer": 0.145}, "r2SCAN": {"vacuum_step_hafnia_less_silica_eV": -1.13, "slab_gap_eV": 3.844, "highest_filled_state_shares": {"Si": 0.0, "O": 0.93, "Hf": 0.06, "Ta": 0.0, "Ga": 0.0}, "lowest_empty_state_shares": {"Si": 0.0, "O": 0.34, "Hf": 0.07, "Ta": 0.59, "Ga": 0.0}, "threshold_shift_V": -0.787, "largest_force_left_eV_per_angstrom": 0.83, "dopants": {"Ga": {"effective_coordination_number": 3.92, "oxygen_bond_angstrom": 1.838, "share_of_its_oxygens_on_Si": 0.12, "share_of_its_oxygens_on_Hf": 0.38}, "Ta": {"effective_coordination_number": 4.57, "oxygen_bond_angstrom": 1.91, "share_of_its_oxygens_on_Si": 0.05, "share_of_its_oxygens_on_Hf": 0.48}}, "Si_O_Si_bridges": 46, "oxygens_on_one_Si": 3, "O_O_bonds": 0}, "structure_from_the_learned_potentials": {"cell_angstrom": [10.5, 10.5, 29.0], "elements": "Si Si O O Si O Si O O O O O Si O O O Si O O O O Si O O Si O O O O O Si O O O O O O Si O O Si O O O Si O O O O O O Si O Si O O O Si O Si Si O Si Si Si Si Si O Si O Si O O O O Hf O Hf O O Hf O O Hf Hf Hf O Hf Hf O Hf O O O O O O O O Hf Hf O O O Hf Hf O Hf O O O O O Hf O O Hf Hf O O O Hf O O O O O Hf O O O Hf Hf O O O O Hf Hf Hf O O O O Ta Ta O O Ta O O O Ta O O O O O O Ta O O O O O O O Ta Ga Ga", "tags": "11101100101010010100111100111001100011101110011100100000011110100000011022212222111112112111122221212221221222112112221111211121112221221121212111111111111111111111111111", "positions_angstrom": [[9.743, 7.314, 11.331], [0.556, 4.528, 11.189], [9.484, 7.582, 9.751], [8.092, 8.083, 7.486], [0.21, 2.837, 8.781], [8.382, 7.649, 12.113], [3.524, 4.917, 7.511], [3.116, 3.634, 6.567], [1.756, 9.634, 10.07], [4.098, 6.416, 5.02], [3.898, 3.177, 11.065], [0.769, 2.7, 5.59], [1.223, 9.654, 11.631], [2.774, 8.664, 5.99], [2.64, 6.227, 7.152], [7.655, 1.483, 9.41], [5.498, 5.743, 5.652], [0.437, 4.23, 9.594], [1.29, 6.825, 5.064], [4.812, 10.078, 5.584], [4.074, 8.437, 10.015], [3.516, 4.693, 10.68], [10.076, 5.742, 11.565], [3.783, 0.579, 10.484], [6.309, 0.128, 5.778], [5.06, 5.32, 7.158], [5.844, 8.071, 11.947], [2.1, 5.007, 11.518], [3.326, 4.709, 9.08], [6.863, 2.955, 7.221], [2.055, 2.389, 6.547], [5.132, 2.025, 8.904], [3.339, 7.341, 13.21], [10.346, 6.828, 7.405], [1.585, 2.335, 8.105], [8.13, 5.674, 8.499], [0.191, 0.367, 11.937], [7.4, 1.057, 10.952], [5.958, 1.598, 11.43], [6.619, 6.899, 5.596], [10.092, 1.758, 11.452], [10.262, 1.737, 9.841], [6.294, 4.189, 9.941], [3.594, 10.123, 8.019], [2.75, 7.057, 5.759], [4.384, 5.97, 11.154], [6.16, 6.93, 9.569], [7.481, 9.936, 11.018], [6.418, 1.572, 5.018], [9.166, 7.465, 5.164], [8.529, 1.768, 11.859], [3.431, 10.082, 6.412], [10.021, 4.987, 5.653], [7.791, 7.989, 5.878], [2.642, 0.963, 6.048], [6.151, 4.342, 5.044], [6.517, 0.387, 7.363], [5.065, 7.381, 10.715], [0.454, 8.232, 11.844], [3.304, 9.818, 9.602], [4.696, 1.904, 10.462], [9.66, 3.036, 7.574], [6.746, 5.47, 9.265], [9.029, 7.041, 8.325], [10.364, 6.546, 5.794], [6.956, 3.012, 5.588], [6.589, 1.735, 8.248], [8.534, 3.008, 5.191], [9.867, 3.431, 5.999], [7.956, 0.013, 15.934], [7.273, 8.831, 12.2], [7.341, 9.453, 5.325], [5.982, 7.393, 23.975], [8.374, 9.142, 21.968], [3.174, 0.392, 23.923], [5.634, 4.116, 18.552], [5.653, 2.143, 22.164], [9.791, 0.389, 22.453], [5.981, 0.394, 23.976], [3.125, 9.144, 21.966], [0.416, 7.575, 18.745], [8.715, 4.986, 15.433], [3.085, 6.201, 15.664], [2.99, 2.253, 19.833], [0.176, 3.702, 18.63], [7.126, 9.142, 23.553], [1.218, 9.504, 19.156], [7.988, 2.1, 19.874], [4.54, 7.393, 22.449], [6.887, 0.307, 20.156], [2.982, 8.901, 19.907], [4.947, 3.586, 16.702], [3.969, 9.339, 18.118], [5.653, 5.642, 22.163], [3.124, 2.144, 21.966], [0.732, 0.39, 23.979], [3.124, 5.646, 21.966], [4.053, 0.38, 20.271], [8.422, 3.894, 23.927], [8.253, 5.719, 19.839], [1.877, 5.64, 23.554], [5.981, 3.894, 23.977], [0.402, 9.142, 22.166], [4.475, 5.789, 18.261], [7.127, 5.642, 23.554], [1.877, 2.141, 23.554], [9.286, 2.15, 18.245], [7.126, 2.142, 23.554], [0.732, 3.891, 23.982], [3.172, 3.893, 23.922], [7.085, 7.267, 19.889], [4.308, 7.45, 20.383], [8.374, 2.144, 21.969], [3.949, 7.54, 16.952], [0.422, 7.274, 16.696], [3.174, 7.393, 23.925], [9.79, 7.39, 22.454], [4.541, 3.894, 22.449], [1.15, 1.852, 19.281], [9.564, 3.814, 20.33], [6.358, 2.145, 18.528], [3.096, 5.859, 19.808], [0.402, 5.641, 22.167], [6.816, 9.267, 18.157], [9.853, 5.67, 18.484], [9.538, 7.496, 20.32], [0.401, 2.141, 22.169], [5.521, 0.282, 18.574], [4.326, 3.846, 20.188], [0.252, 3.151, 11.996], [0.734, 7.391, 23.978], [1.878, 9.14, 23.553], [9.79, 3.89, 22.454], [8.352, 7.386, 15.932], [8.423, 7.393, 23.928], [8.423, 0.391, 23.926], [9.384, 9.095, 18.18], [7.999, 9.038, 19.887], [4.541, 0.394, 22.451], [0.002, 0.435, 18.393], [5.652, 9.144, 22.163], [9.439, 0.39, 20.238], [8.374, 5.645, 21.969], [6.082, 4.883, 14.724], [10.395, 5.699, 15.88], [7.078, 5.937, 15.985], [3.505, 1.827, 15.2], [7.078, 4.04, 20.014], [2.671, 5.811, 13.949], [5.336, 0.294, 16.442], [7.156, 5.285, 17.752], [1.357, 0.565, 16.831], [4.927, 3.334, 14.91], [3.179, 9.136, 15.662], [2.357, 9.888, 12.706], [1.656, 7.248, 20.421], [5.742, 7.298, 16.133], [3.629, 4.195, 13.768], [6.278, 2.104, 14.375], [3.192, 0.501, 16.447], [2.448, 7.21, 18.276], [3.675, 1.544, 18.058], [0.786, 5.734, 14.184], [4.977, 10.062, 13.887], [7.44, 9.598, 13.588], [1.954, 4.182, 19.433], [0.677, 4.247, 16.708], [6.432, 0.266, 14.805], [3.491, 9.079, 13.79], [8.066, 8.947, 16.801]]}, "structure_after_r2SCAN": {"cell_angstrom": [10.5, 10.5, 29.0], "elements": "Si Si O O Si O Si O O O O O Si O O O Si O O O O Si O O Si O O O O O Si O O O O O O Si O O Si O O O Si O O O O O O Si O Si O O O Si O Si Si O Si Si Si Si Si O Si O Si O O O O Hf O Hf O O Hf O O Hf Hf Hf O Hf Hf O Hf O O O O O O O O Hf Hf O O O Hf Hf O Hf O O O O O Hf O O Hf Hf O O O Hf O O O O O Hf O O O Hf Hf O O O O Hf Hf Hf O O O O Ta Ta O O Ta O O O Ta O O O O O O Ta O O O O O O O Ta Ga Ga", "tags": "11101100101010010100111100111001100011101110011100100000011110100000011022212222111112112111122221212221221222112112221111211121112221221121212111111111111111111111111111", "positions_angstrom": [[9.675, 7.371, 11.352], [0.479, 4.536, 11.157], [9.459, 7.584, 9.758], [8.092, 8.083, 7.486], [0.197, 2.808, 8.787], [8.278, 7.64, 12.114], [3.524, 4.917, 7.511], [3.116, 3.634, 6.567], [1.822, 9.59, 10.167], [4.098, 6.416, 5.02], [3.958, 3.15, 11.094], [0.769, 2.7, 5.59], [1.34, 9.611, 11.744], [2.774, 8.664, 5.99], [2.64, 6.227, 7.152], [7.689, 1.471, 9.389], [5.498, 5.743, 5.652], [0.31, 4.228, 9.574], [1.29, 6.825, 5.064], [4.812, 10.078, 5.584], [4.068, 8.371, 9.878], [3.473, 4.633, 10.682], [10.116, 5.824, 11.594], [3.872, 0.521, 10.515], [6.309, 0.128, 5.778], [5.06, 5.32, 7.158], [5.734, 8.023, 11.871], [2.042, 4.832, 11.453], [3.332, 4.649, 9.07], [6.863, 2.955, 7.221], [2.055, 2.389, 6.547], [5.149, 2.017, 8.928], [2.726, 6.595, 13.595], [10.346, 6.828, 7.405], [1.585, 2.335, 8.105], [8.13, 5.674, 8.499], [0.654, 0.553, 12.081], [7.453, 0.959, 10.913], [6.049, 1.567, 11.432], [6.619, 6.899, 5.596], [10.211, 1.703, 11.484], [10.353, 1.675, 9.865], [6.405, 4.122, 10.001], [3.594, 10.123, 8.019], [2.75, 7.057, 5.759], [4.283, 5.955, 11.142], [6.12, 6.84, 9.54], [7.411, 9.833, 10.881], [6.418, 1.572, 5.018], [9.166, 7.465, 5.164], [8.668, 1.442, 11.85], [3.431, 10.082, 6.412], [10.021, 4.987, 5.653], [7.791, 7.989, 5.878], [2.642, 0.963, 6.048], [6.151, 4.342, 5.044], [6.517, 0.387, 7.363], [4.999, 7.314, 10.639], [0.255, 8.416, 11.886], [3.336, 9.797, 9.605], [4.761, 1.877, 10.498], [9.66, 3.036, 7.574], [6.784, 5.41, 9.302], [9.029, 7.041, 8.325], [10.364, 6.546, 5.794], [6.956, 3.012, 5.588], [6.589, 1.735, 8.248], [8.534, 3.008, 5.191], [9.867, 3.431, 5.999], [7.479, -1.15, 16.09], [7.138, 8.804, 12.113], [7.341, 9.453, 5.325], [5.504, 6.59, 24.354], [7.897, 8.339, 22.347], [2.697, -0.411, 24.302], [5.141, 3.256, 18.934], [5.176, 1.34, 22.543], [9.314, -0.414, 22.832], [5.504, -0.41, 24.354], [2.647, 8.341, 22.345], [-0.03, 6.796, 19.144], [8.205, 4.118, 15.746], [2.722, 5.478, 16.119], [2.512, 1.452, 20.218], [-0.277, 2.898, 18.992], [6.648, 8.339, 23.932], [0.732, 8.702, 19.603], [7.538, 1.304, 20.252], [4.062, 6.59, 22.828], [6.426, -0.48, 20.527], [2.531, 8.116, 20.277], [4.477, 2.784, 17.05], [3.501, 8.605, 18.453], [5.176, 4.839, 22.542], [2.646, 1.341, 22.345], [0.255, -0.414, 24.358], [2.646, 4.843, 22.345], [3.589, -0.426, 20.649], [7.945, 3.091, 24.306], [7.77, 4.903, 20.209], [1.4, 4.837, 23.932], [5.504, 3.091, 24.356], [-0.075, 8.338, 22.544], [4.047, 4.998, 18.643], [6.649, 4.839, 23.933], [1.4, 1.338, 23.932], [8.829, 1.333, 18.616], [6.649, 1.339, 23.933], [0.254, 3.088, 24.36], [2.695, 3.09, 24.301], [6.624, 6.463, 20.224], [3.848, 6.662, 20.761], [7.896, 1.341, 22.348], [3.621, 6.754, 17.391], [0.022, 6.546, 17.126], [2.696, 6.59, 24.304], [9.312, 6.587, 22.833], [4.063, 3.091, 22.828], [0.674, 1.061, 19.669], [9.097, 3.041, 20.689], [5.955, 1.348, 18.871], [2.641, 5.065, 20.184], [-0.076, 4.838, 22.546], [6.333, 8.478, 18.539], [9.339, 4.888, 18.797], [9.068, 6.68, 20.698], [-0.076, 1.338, 22.548], [5.073, -0.478, 18.92], [3.851, 3.037, 20.577], [0.099, 3.201, 11.998], [0.256, 6.588, 24.357], [1.401, 8.336, 23.932], [9.312, 3.087, 22.833], [7.983, 6.364, 16.476], [7.946, 6.59, 24.307], [7.946, -0.412, 24.305], [8.888, 8.294, 18.557], [7.535, 8.245, 20.27], [4.064, -0.409, 22.83], [-0.453, -0.38, 18.78], [5.175, 8.34, 22.542], [8.978, -0.411, 20.625], [7.896, 4.842, 22.348], [5.497, 4.087, 15.023], [9.813, 4.988, 16.403], [6.58, 4.939, 16.348], [2.967, 1.008, 15.575], [6.584, 3.227, 20.422], [2.124, 5.106, 14.46], [4.899, -0.416, 16.795], [6.685, 4.344, 18.129], [0.924, -0.278, 17.267], [4.324, 2.526, 15.252], [2.752, 8.39, 15.981], [2.51, 9.39, 12.798], [1.197, 6.417, 20.795], [5.46, 6.508, 16.618], [2.966, 3.434, 14.182], [5.606, 1.285, 14.669], [2.758, -0.322, 16.84], [2.062, 6.493, 18.684], [3.23, 0.788, 18.46], [0.253, 5.115, 14.721], [4.862, 8.69, 14.43], [7.088, 9.675, 13.457], [1.505, 3.391, 19.759], [0.153, 3.479, 17.108], [6.03, -0.562, 15.067], [3.112, 8.308, 14.112], [7.519, 7.961, 17.222]]}, "run_times": ["melt and quench of 2 cells with the learned potential PET-MAD, 64 runs (170 atoms): 2,412 to 5,219 s each on 4 vCPUs (AMD EPYC, Intel Xeon).", "r²SCAN relaxation, 128 runs (170 atoms): 120 to 754 s each on 16 vCPUs (AMD EPYC, Intel Xeon).", "HSE06 single point, 4 runs (170 atoms): 473 to 785 s each on 16 vCPUs (AMD EPYC, Intel Xeon)."]}